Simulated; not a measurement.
{"series": "Pb on Ga's site in different crystals", "what_changes": "the host, in order of its band gap", "about": "These values are gathered from the members' own records, and the series may have further members that aren't given here. A pair of members is compared in the methods that have both. The methods disagree on it if two put it in opposite orders, each by more than any stated margin, and it's otherwise too close to tell if one is within that margin. Signs are counted likewise. A percentage is null where the mean size is within the margin. Agreement between methods doesn't show that they're right.", "quantities": [{"quantity": "the donor level, at which it stops being positive, in eV below the conduction-band bottom", "methods_and_checks": ["Each member is one guest atom in a supercell at one k-point, corrected for the cell's size, and usually by a larger cell in r²SCAN, which in narrow gaps has four. With VASP its structures were searched for in PBEsol and relaxed in r²SCAN, with rVV10 where that is named. The hybrids HSE06 and DD-RSH-CAM, in our DFT code, start mainly from those and from each other's, and r²SCAN's levels are set against HSE06's band edges, so the three aren't independent. Spin–orbit coupling is left out. Where an element has several sites, members may be on different ones. A value that isn't settled is left out, and the members' own records have further doubts. On 104 measured levels r²SCAN was 14% of the gap off on average, which passed our mark. It missed on 3d metals on a site and in Ge. On 105 measured levels HSE06 was 13% of the gap off on average, which passed our mark. It missed on 3d metals on a site, on interstitials and in Ge. On 98 measured levels DD-RSH-CAM was 16% of the gap off on average, which passed our mark. It missed on 3d metals on a site, on interstitials, in Ge, on single acceptors, on interstitial hydrogen and on 3d metals. The tests of the method as it's run here weren't blind: the calculation, and our rules for which values count, were refined after results on those cases had been seen, though nothing was fitted to them. In earlier blind tests against measurement, all three passed our mark on hydrogen and missed it on single donors, and r²SCAN passed it on 3d metals and missed it on single acceptors. A level in the gap is never negative, so the tally of signs says nothing here."], "members": [{"member": "GaSb (F-43m)", "note": "A hydrogen-like model gives it in HSE06.", "r²SCAN+rVV10": 0.07, "HSE06": 0.0, "DD-RSH-CAM": 0.16}, {"member": "GaAlSb2 (P-4m2)", "note": "It has no larger supercell.", "r²SCAN+rVV10": 0.22, "HSE06": 0.2, "DD-RSH-CAM": 0.24}, {"member": "GaAs (F-43m)", "r²SCAN": 0.15, "HSE06": 0.02, "DD-RSH-CAM": 0.17}, {"member": "Ga7AlAs8 (F-43m)", "r²SCAN": 0.21, "HSE06": 0.08, "DD-RSH-CAM": 0.23}, {"member": "Ga3AlAs4 (P-43m)", "r²SCAN": 0.44, "HSE06": 0.32, "DD-RSH-CAM": 0.46}, {"member": "GaAlAs2 (P-4m2)", "r²SCAN": 0.58, "HSE06": 0.48, "DD-RSH-CAM": 0.56}, {"member": "ZnInGaO4 (R3m)", "note": "It isn't settled in r²SCAN.", "HSE06": 0.44, "DD-RSH-CAM": 0.72}, {"member": "GaP (F-43m)", "note": "It isn't settled in r²SCAN.", "HSE06": 0.58, "DD-RSH-CAM": 0.54}, {"member": "Ga3AlP4 (P-43m)", "r²SCAN": 0.7, "HSE06": 0.59, "DD-RSH-CAM": 0.56}, {"member": "GaAl3P4 (P-43m)", "note": "It isn't settled in r²SCAN.", "HSE06": 0.54, "DD-RSH-CAM": 0.54}, {"member": "Ga2O3 (C2/m)", "note": "It is (+1/−1) in HSE06 and DD-RSH-CAM.", "r²SCAN": 0.88, "HSE06": 0.81, "DD-RSH-CAM": 1.2}, {"member": "Ga2O3 (R-3c)", "note": "It is (+1/−1) in HSE06 and DD-RSH-CAM.", "r²SCAN": 1.06, "HSE06": 1.05, "DD-RSH-CAM": 1.37}, {"member": "GaAl7N8 (Cm)", "r²SCAN": 1.81, "HSE06": 1.75, "DD-RSH-CAM": 1.87}], "agreement": {"margin": 0.05, "all methods": {"on_each_member's_sign": {"agree": 11, "disagree": 0, "too_close_to_tell": 2}, "on_each_pair's_order": {"agree": 66, "disagree": 3, "too_close_to_tell": 9}}, "DD-RSH-CAM against HSE06": {"on_each_member's_sign": {"agree": 11, "disagree": 0, "too_close_to_tell": 2}, "on_each_pair's_order": {"agree": 66, "disagree": 3, "too_close_to_tell": 9}, "mean_difference": 0.135, "mean_absolute_difference_as_percent_of_the_mean_size": 27.7, "mean_absolute_difference_in_changes_between_members_as_percent_of_their_mean_size": 29.4}, "r²SCAN against HSE06": {"on_each_member's_sign": {"agree": 7, "disagree": 0, "too_close_to_tell": 1}, "on_each_pair's_order": {"agree": 28, "disagree": 0}, "mean_difference": 0.0912, "mean_absolute_difference_as_percent_of_the_mean_size": 14.3, "mean_absolute_difference_in_changes_between_members_as_percent_of_their_mean_size": 7.3}, "r²SCAN+rVV10 against HSE06": {"on_each_member's_sign": {"agree": 1, "disagree": 0, "too_close_to_tell": 1}, "on_each_pair's_order": {"agree": 1, "disagree": 0}, "mean_difference": 0.045, "mean_absolute_difference_as_percent_of_the_mean_size": 45.0, "mean_absolute_difference_in_changes_between_members_as_percent_of_their_mean_size": 25.0}}}, {"quantity": "the acceptor level, at which it turns negative, in eV above the valence-band top", "methods_and_checks": ["Each member is one guest atom in a supercell at one k-point, corrected for the cell's size, and usually by a larger cell in r²SCAN, which in narrow gaps has four. With VASP its structures were searched for in PBEsol and relaxed in r²SCAN, with rVV10 where that is named. The hybrids HSE06 and DD-RSH-CAM, in our DFT code, start mainly from those and from each other's, and r²SCAN's levels are set against HSE06's band edges, so the three aren't independent. Spin–orbit coupling is left out. Where an element has several sites, members may be on different ones. A value that isn't settled is left out, and the members' own records have further doubts. On 104 measured levels r²SCAN was 14% of the gap off on average, which passed our mark. It missed on 3d metals on a site and in Ge. On 105 measured levels HSE06 was 13% of the gap off on average, which passed our mark. It missed on 3d metals on a site, on interstitials and in Ge. On 98 measured levels DD-RSH-CAM was 16% of the gap off on average, which passed our mark. It missed on 3d metals on a site, on interstitials, in Ge, on single acceptors, on interstitial hydrogen and on 3d metals. The tests of the method as it's run here weren't blind: the calculation, and our rules for which values count, were refined after results on those cases had been seen, though nothing was fitted to them. In earlier blind tests against measurement, all three passed our mark on hydrogen and missed it on single donors, and r²SCAN passed it on 3d metals and missed it on single acceptors. A level in the gap is never negative, so the tally of signs says nothing here."], "members": [{"member": "GaSb (F-43m)", "note": "None was found in r²SCAN+rVV10 and HSE06.", "DD-RSH-CAM": 0.88}, {"member": "GaAlSb2 (P-4m2)", "note": "None was found in r²SCAN+rVV10 and HSE06. It has no larger supercell.", "DD-RSH-CAM": 1.11}, {"member": "GaAs (F-43m)", "note": "None was found in r²SCAN and HSE06.", "DD-RSH-CAM": 1.55}, {"member": "Ga7AlAs8 (F-43m)", "note": "None was found in r²SCAN and HSE06.", "DD-RSH-CAM": 1.7}, {"member": "Ga3AlAs4 (P-43m)", "r²SCAN": 1.65, "HSE06": 1.67, "DD-RSH-CAM": 1.71}, {"member": "GaAlAs2 (P-4m2)", "r²SCAN": 1.65, "HSE06": 1.68, "DD-RSH-CAM": 1.74}, {"member": "ZnInGaO4 (R3m)", "note": "None is counted, though there may be one, in r²SCAN.", "HSE06": 2.75, "DD-RSH-CAM": 3.91}, {"member": "GaP (F-43m)", "note": "It isn't settled in r²SCAN.", "HSE06": 1.96, "DD-RSH-CAM": 1.99}, {"member": "Ga3AlP4 (P-43m)", "r²SCAN": 2.01, "HSE06": 2.04, "DD-RSH-CAM": 2.13}, {"member": "GaAl3P4 (P-43m)", "note": "It isn't settled in r²SCAN.", "HSE06": 2.12, "DD-RSH-CAM": 2.27}, {"member": "Ga2O3 (C2/m)", "note": "It is (+1/−1) in HSE06 and DD-RSH-CAM.", "r²SCAN": 3.39, "HSE06": 3.4, "DD-RSH-CAM": 4.53}, {"member": "Ga2O3 (R-3c)", "note": "It is (+1/−1) in HSE06 and DD-RSH-CAM.", "r²SCAN": 3.63, "HSE06": 3.59, "DD-RSH-CAM": 4.53}, {"member": "GaAl7N8 (Cm)", "r²SCAN": 3.74, "HSE06": 3.65, "DD-RSH-CAM": 4.3}], "agreement": {"margin": 0.05, "all methods": {"on_each_member's_sign": {"agree": 9, "disagree": 0}, "on_each_pair's_order": {"agree": 32, "disagree": 2, "too_close_to_tell": 2}}, "HSE06 against DD-RSH-CAM": {"on_each_member's_sign": {"agree": 9, "disagree": 0}, "on_each_pair's_order": {"agree": 32, "disagree": 2, "too_close_to_tell": 2}, "mean_difference": -0.472, "mean_absolute_difference_as_percent_of_the_mean_size": 15.7, "mean_absolute_difference_in_changes_between_members_as_percent_of_their_mean_size": 38.8}, "r²SCAN against DD-RSH-CAM": {"on_each_member's_sign": {"agree": 6, "disagree": 0}, "on_each_pair's_order": {"agree": 11, "disagree": 2, "too_close_to_tell": 2}, "mean_difference": -0.478, "mean_absolute_difference_as_percent_of_the_mean_size": 15.2, "mean_absolute_difference_in_changes_between_members_as_percent_of_their_mean_size": 33.6}}}, {"quantity": "formation energy from the elements at 0 K, with the Fermi level in mid-gap, in eV", "methods_and_checks": ["The guest comes from its element at 0 K, and any atom that it replaces returns to its own, so no compound limits their chemical potentials. The Fermi level is in the middle of HSE06's gap, and each method has its own lowest charge there. The elements have r²SCAN's structures and magnetic orders in each method, but for weak moments and moves worth under 0.05 eV, and any change that r²SCAN found in a larger supercell is added in each. Unless it's noted otherwise, the r²SCAN and rev-vdW-DF2 values are VASP's, shifted by our DFT code's difference from it on single points in r²SCAN. The HSE06 value comes from the same code and supercells as its levels, with no dispersion forces. The rev-vdW-DF2 value comes from single points in VASP on r²SCAN's structures and spins, at each charge within 0.5 eV of the lowest in r²SCAN. HSE06's and rev-vdW-DF2's formation energies haven't been checked against measurements."], "members": [{"member": "GaSb (F-43m)", "r²SCAN+rVV10": 1.25, "HSE06": 1.39, "rev-vdW-DF2": 1.39}, {"member": "GaAlSb2 (P-4m2)", "note": "It has no larger supercell.", "r²SCAN+rVV10": 1.13, "HSE06": 1.28, "rev-vdW-DF2": 1.27}, {"member": "GaAs (F-43m)", "r²SCAN": 1.69, "HSE06": 1.74, "rev-vdW-DF2": 1.76}, {"member": "Ga7AlAs8 (F-43m)", "r²SCAN": 1.66, "HSE06": 1.73, "rev-vdW-DF2": 1.73}, {"member": "Ga3AlAs4 (P-43m)", "r²SCAN": 1.7, "HSE06": 1.77, "rev-vdW-DF2": 1.79}, {"member": "GaAlAs2 (P-4m2)", "r²SCAN": 1.67, "HSE06": 1.75, "rev-vdW-DF2": 1.75}, {"member": "ZnInGaO4 (R3m)", "r²SCAN": 3.25, "HSE06": 3.45, "rev-vdW-DF2": 3.25}, {"member": "GaP (F-43m)", "HSE06": 2.36}, {"member": "Ga3AlP4 (P-43m)", "r²SCAN": 2.14, "HSE06": 2.21, "rev-vdW-DF2": 2.22}, {"member": "GaAl3P4 (P-43m)", "HSE06": 1.92}, {"member": "GaN (P6_3mc)", "r²SCAN": 3.65, "HSE06": 3.78, "rev-vdW-DF2": 3.67}, {"member": "Ga2O3 (C2/m)", "r²SCAN": 3.17, "HSE06": 3.39, "rev-vdW-DF2": 3.15}, {"member": "Ga2O3 (R-3c)", "r²SCAN": 3.52, "HSE06": 3.72, "rev-vdW-DF2": 3.52}, {"member": "GaAl7N8 (Cm)", "r²SCAN": 4.52, "HSE06": 4.64, "rev-vdW-DF2": 4.53}], "agreement": {"margin": 0.1, "all methods": {"on_each_member's_sign": {"agree": 12, "disagree": 0}, "on_each_pair's_order": {"agree": 58, "disagree": 0, "too_close_to_tell": 8}}, "rev-vdW-DF2 against HSE06": {"on_each_member's_sign": {"agree": 12, "disagree": 0}, "on_each_pair's_order": {"agree": 58, "disagree": 0, "too_close_to_tell": 8}, "mean_difference": -0.0683, "mean_absolute_difference_as_percent_of_the_mean_size": 3.0, "mean_absolute_difference_in_changes_between_members_as_percent_of_their_mean_size": 8.3}, "r²SCAN against HSE06": {"on_each_member's_sign": {"agree": 10, "disagree": 0}, "on_each_pair's_order": {"agree": 37, "disagree": 0, "too_close_to_tell": 8}, "mean_difference": -0.121, "mean_absolute_difference_as_percent_of_the_mean_size": 4.3, "mean_absolute_difference_in_changes_between_members_as_percent_of_their_mean_size": 5.9}, "r²SCAN+rVV10 against HSE06": {"on_each_member's_sign": {"agree": 2, "disagree": 0}, "on_each_pair's_order": {"agree": 1, "disagree": 0}, "mean_difference": -0.145, "mean_absolute_difference_as_percent_of_the_mean_size": 10.9, "mean_absolute_difference_in_changes_between_members_as_percent_of_their_mean_size": 9.1}}}]}